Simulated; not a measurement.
{"formula": "WP2", "space_group": "Cmc2_1", "property": "surface energy and work function", "of": {"face": "(1 0 0)", "termination": "half a plane of WP2, with WP2 at 1.59 Å beneath it as cut"}, "method": {"name": "r²SCAN on a slab", "program": "dft", "known_error": "In our r²SCAN tests, work functions were 0.2 eV too low on average and up to 0.7 (37 faces of 16 crystals), and five elements' mean surface energies within 21% of measurement; compounds' are untested."}, "notes": ["The surface stress is rough: in our test on one face of a metal, it went from 0.8 to 1.9 N/m with the mesh and the thickness.", "The cut leaves half of one plane on each side, and a face that ends in a whole plane can have very different values.", "The cut breaks 21.5 W–P (2.49 to 2.50 Å) and 10.8 W–W (3.18 to 3.25 Å) bonds per nm², for the two new faces together.", "The slab is bare and stoichiometric. A learned potential (PET-OMat) chose its cut and starting positions, from which r²SCAN relaxed it. A reconstruction may have been missed, and no other thickness was tried.", "The values leave out spin–orbit coupling.", "The remaining notes are on the crystal's structure and ground state.", "A real form can lie above another if it is made at high pressure or temperature. DFT can also misrank two forms, as r²SCAN puts rutile above anatase, and hcp Co above bcc."], "structure": {"cell": {"a": 3.184, "b": 11.17, "c": 4.99}, "sites": [["W", "4a", 0, 0.0934, 0], ["P", "4a", 0, 0.2994, 0.1986], ["P", "4a", 0, 0.4308, 0.8815]], "relaxed_in": "r²SCAN", "starting_structure": "a measured one from the Crystallography Open Database", "slab": {"atoms": 42, "thickness_A": 11.1, "surface_cell": {"a": 4.99, "b": 11.17, "gamma": 90.0}}}, "values": {"surface_energy_J_per_m2": 2.21, "work_function_eV": 4.17, "tensile_surface_stress_averaged_over_directions_N_per_m": 1.8, "outer_atoms_move_out_from_slab_middle_A": {"W": -0.22, "P": {"least": -0.12, "greatest": 0.0}}}, "ground_state": {"method": "r²SCAN", "program": "dft", "energy_above_hull_meV_per_atom": 15, "magnetic_order": "none"}, "notes_on_the_results": {"notes": ["Another cut of this face gives 2.57 J/m².", "The remaining notes are on the crystal's structure and ground state.", "The crystal lies 15 meV per atom above another structure of this formula, one from our own calculations in space group P-6m2."]}, "run_times": {"this_property": ["The learned potential PET-OMat, first guess at the structure, which DFT may not use (6 atoms): 9 s on 4 vCPUs (AMD EPYC).", "The learned potential PET-OMat, screening and relaxations of candidate slabs, 3 runs (at most 112 atoms): from 32 s (1 face) to 1.8 min (13 faces) on 16 vCPUs (Intel Xeon), summing to 2.9 min.", "r²SCAN relaxation in a fixed cell, 5 runs (cell with vacuum): from 30 s (18 atoms, 96 k-points, 6 steps) to 1.8 min (48 atoms, 30 k-points, 6 steps) on 16 vCPUs (AMD EPYC), summing to 6.1 min.", "r²SCAN single point, 9 runs: from 14 s (6 atoms, 2,244 k-points) to 1.9 min (48 atoms, 72 k-points, cell with vacuum) on 16 vCPUs (AMD EPYC), summing to 6.6 min.", "Together these used 4.2 vCPU-hours.", "These runs were for 5 cuts of its faces together."]}}